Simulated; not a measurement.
{"material": "amorphous SiO₂/largely crystalline HfO₂ with an oxide layer of 75% La and 25% Ga", "family": "dipole layers between amorphous silica and largely crystalline hafnia", "design": {"dopant": "La", "codopant": "Ga", "share": 25}, "added_cations_1e14_per_cm2": {"Ga": 1.81, "La": 5.44}, "method": "Learned potentials made this structure. NEP89 quenched the two films, and PET-MAD relaxed them, and then, with every mass set to 25 u, melted the middle of the stack at 5000 K, held it at 3200 K for 4.5 ps, cooled it to 1400 K in 9 ps and then to 100 K, and relaxed it. r²SCAN at 500 eV (PAW, Γ point, dipole correction) then relaxed it for up to 12 steps, towards 0.12 eV/Å. Atoms tagged 0 stayed where the potentials put them, and those tagged 2 moved as one body. The undoped stacks' and crystalline oxides' values were calculated beforehand in the DFT code, with the same PAW files. A threshold shift is the vacuum step of a blank, which is the same stack with a layer of HfO₂, less this stack's.", "check_against_measurements": "This method missed its check: for six elements, differences between mean shifts were 0.32 V off, where 0.25 was allowed and predicting no change gives 0.44. That supports a large change's direction, and not its size. The other quantities are unchecked. No measured shift was compared for Ga.", "limits": "There is no silicon channel, gate metal or fixed charge, and the layer was put at the interface by hand. The potentials have no explicit long-range electrostatics. PET-MAD's energies favour large dipoles more than r²SCAN's do, so it probably exaggerates differences between layers. The slab's free faces can set its gap. The melt's height is fixed by an assumed volume for each oxide, which the added thickness mostly repeats.", "note": "This is one small glass. Its step scatters from glass to glass by 0.6 to 1.2 V, depending on the layer, so only the mean of many is a prediction. A state's shares are as the DFT code divides it among the atoms, and another division would give other shares.", "zero_of_the_shifts": "The blank only adds HfO₂ to HfO₂, which should shift nothing, yet its vacuum step lies 0.26 ± 0.05 V from that of the stack with no layer, for an unknown cause. So the zero of these shifts is unsure by about that much, and those from the blank were mostly more negative than the measured ones.", "threshold_shift_of_all_cells_V": {"mean": -0.557, "standard_error": 0.062, "cells": 128, "mean_from_the_stack_with_no_layer": -0.292}, "r2SCAN": {"vacuum_step_hafnia_less_silica_eV": -1.137, "slab_gap_eV": 4.207, "highest_filled_state_shares": {"O": 0.93, "Si": 0.01, "Hf": 0.0, "Ga": 0.0, "La": 0.05}, "lowest_empty_state_shares": {"O": 0.39, "Si": 0.0, "Hf": 0.6, "Ga": 0.0, "La": 0.0}, "threshold_shift_V": -0.54, "largest_force_left_eV_per_angstrom": 0.084, "dopants": {"Ga": {"effective_coordination_number": 3.96, "oxygen_bond_angstrom": 1.85, "share_of_its_oxygens_on_Si": 0.38, "share_of_its_oxygens_on_Hf": 0.62}, "La": {"effective_coordination_number": 5.36, "oxygen_bond_angstrom": 2.438, "share_of_its_oxygens_on_Si": 0.52, "share_of_its_oxygens_on_Hf": 0.52}}, "Si_O_Si_bridges": 40, "oxygens_on_one_Si": 16, "O_O_bonds": 0}, "structure_from_the_learned_potentials": {"cell_angstrom": [10.5, 10.5, 29.0], "elements": "O O O O Si O O Si Si Si O O Si O O O O Si Si O O O O O Si Si O Si O O O O O Si Si Si O Si Si Si Si O O O O O O Si O O O O O O O O O O Si Si Si O O Si O O Si O O O Si O O O Hf O O Hf O O O Hf O O Hf O Hf Hf O O O O Hf Hf Hf O O O Hf Hf O O O O O O O Hf Hf Hf Hf O O Hf Hf O O O O Hf O O Hf Hf O Hf O Hf O O O Hf O O O O O O Hf O O O O O Ga O O O La O La O Ga O La La La O O O O La O O", "tags": "01001011111001110110111010011010100000000111001001101010000100000110111021211212122221222112111221122222221111111222111112112112121212122222121111111111111111111111", "positions_angstrom": [[6.782, 2.084, 7.349], [9.072, 8.657, 15.104], [2.41, 1.189, 8.146], [6.141, 0.869, 5.109], [9.986, 10.003, 15.097], [6.708, 7.78, 6.378], [4.779, 8.125, 11.768], [10.039, 2.045, 10.657], [10.196, 4.954, 9.632], [5.521, 6.803, 11.093], [1.389, 1.7, 14.342], [4.824, 8.987, 5.23], [7.979, 6.825, 6.796], [7.394, 2.405, 11.76], [3.858, 3.55, 9.711], [8.929, 5.988, 15.972], [10.348, 5.186, 8.031], [2.176, 0.566, 9.591], [8.396, 7.395, 9.736], [9.706, 1.882, 7.752], [8.907, 5.85, 10.111], [0.998, 9.407, 14.83], [9.676, 3.455, 9.946], [5.014, 4.557, 7.546], [6.153, 1.505, 11.34], [10.426, 5.354, 6.416], [1.465, 5.712, 5.964], [1.452, 4.677, 12.234], [2.042, 9.473, 9.267], [2.702, 5.34, 8.241], [0.887, 5.188, 10.738], [10.083, 3.88, 5.859], [9.976, 2.31, 12.196], [9.359, 0.531, 8.586], [7.016, 2.098, 5.736], [4.957, 0.007, 5.837], [5.346, 5.989, 5.288], [6.513, 0.741, 8.206], [1.21, 9.049, 7.869], [5.143, 7.518, 5.897], [9.977, 2.309, 6.205], [9.213, 8.487, 10.539], [0.924, 1.404, 10.167], [0.702, 1.76, 18.26], [9.336, 6.486, 5.92], [7.905, 10.429, 8.225], [3.305, 1.072, 10.613], [2.366, 6.455, 7.114], [0.948, 1.643, 5.87], [6.009, 0.009, 12.096], [6.079, 1.154, 9.727], [7.331, 5.355, 6.985], [6.166, 8.708, 13.908], [8.602, 1.874, 5.396], [2.407, 3.364, 11.916], [1.222, 7.476, 7.66], [6.362, 3.542, 5.336], [3.753, 7.246, 6.76], [2.174, 0.802, 6.55], [5.054, 9.344, 12.881], [5.979, 4.816, 6.266], [10.334, 9.829, 8.145], [5.356, 10.391, 7.435], [4.13, 4.898, 8.862], [1.809, 9.721, 6.522], [4.71, 6.067, 9.852], [3.558, 2.645, 11.021], [3.577, 0.885, 5.73], [9.06, 0.879, 10.14], [5.943, 5.711, 12.212], [4.405, 1.566, 16.388], [8.545, 7.534, 8.115], [7.733, 5.581, 22.064], [9.48, 1.627, 20.209], [2.481, 6.7, 22.361], [9.458, 9.477, 19.783], [6.06, 5.629, 16.049], [9.483, 1.449, 22.362], [4.227, 9.863, 18.351], [7.73, 8.108, 21.872], [9.406, 4.106, 19.866], [4.231, 4.117, 23.461], [4.223, 2.86, 21.878], [5.981, 8.073, 23.824], [2.48, 1.452, 22.362], [8.399, 3.506, 14.707], [5.983, 6.699, 22.356], [4.23, 9.366, 23.459], [2.484, 5.266, 23.891], [6.078, 9.436, 19.973], [2.313, 5.752, 13.068], [0.728, 8.107, 21.875], [7.76, 8.31, 19.74], [2.44, 0.425, 18.476], [4.39, 3.021, 19.773], [5.984, 5.265, 23.884], [0.729, 2.858, 21.88], [2.46, 9.576, 20.054], [6.105, 0.331, 18.413], [5.982, 1.45, 22.361], [9.482, 2.822, 23.832], [2.479, 8.074, 23.83], [5.981, 0.014, 23.887], [2.482, 0.016, 23.888], [4.231, 0.335, 22.069], [7.731, 2.857, 21.877], [6.086, 4.203, 20.009], [10.074, 2.3, 14.105], [7.75, 3.009, 19.704], [0.622, 2.992, 19.801], [4.242, 8.382, 19.77], [0.917, 7.185, 18.085], [4.402, 7.116, 18.12], [0.731, 9.362, 23.459], [7.732, 9.362, 23.458], [9.482, 0.012, 23.889], [5.716, 0.622, 16.401], [2.509, 5.73, 16.13], [5.926, 6.895, 20.228], [9.542, 0.439, 18.335], [9.503, 7.017, 20.207], [7.732, 0.332, 22.07], [2.592, 5.986, 18.103], [5.905, 5.659, 18.548], [9.48, 8.071, 23.827], [0.778, 8.383, 19.723], [2.555, 1.931, 20.118], [7.733, 4.116, 23.457], [5.928, 1.66, 20.137], [9.48, 5.265, 23.886], [0.209, 4.377, 13.305], [0.732, 4.114, 23.464], [4.296, 1.912, 18.049], [5.98, 2.825, 23.829], [7.666, 9.557, 17.917], [0.732, 0.331, 22.069], [0.733, 5.58, 22.071], [2.48, 2.824, 23.834], [9.483, 6.698, 22.357], [4.223, 8.11, 21.875], [7.788, 1.6, 18.284], [4.23, 5.583, 22.07], [6.876, 7.437, 10.373], [9.446, 0.329, 13.775], [2.367, 0.163, 14.604], [4.904, 2.455, 11.874], [8.942, 6.792, 13.044], [4.37, 2.858, 15.462], [9.632, 5.703, 18.251], [4.081, 4.584, 18.55], [8.276, 9.014, 12.514], [7.502, 6.981, 18.212], [7.651, 4.598, 16.004], [9.736, 0.576, 16.265], [4.016, 4.938, 14.665], [0.134, 6.667, 14.5], [8.028, 4.589, 12.363], [0.836, 9.778, 18.147], [2.55, 6.99, 20.137], [7.486, 4.273, 17.883], [3.73, 9.965, 13.563], [7.063, 7.978, 16.03], [3.018, 0.645, 16.311], [1.333, 4.538, 18.794]]}, "structure_after_r2SCAN": {"cell_angstrom": [10.5, 10.5, 29.0], "elements": "O O O O Si O O Si Si Si O O Si O O O O Si Si O O O O O Si Si O Si O O O O O Si Si Si O Si Si Si Si O O O O O O Si O O O O O O O O O O Si Si Si O O Si O O Si O O O Si O O O Hf O O Hf O O O Hf O O Hf O Hf Hf O O O O Hf Hf Hf O O O Hf Hf O O O O O O O Hf Hf Hf Hf O O Hf Hf O O O O Hf O O Hf Hf O Hf O Hf O O O Hf O O O O O O Hf O O O O O Ga O O O La O La O Ga O La La La O O O O La O O", "tags": "01001011111001110110111010011010100000000111001001101010000100000110111021211212122221222112111221122222221111111222111112112112121212122222121111111111111111111111", "positions_angstrom": [[6.782, 2.084, 7.349], [9.567, 8.716, 14.907], [2.41, 1.189, 8.146], [6.141, 0.869, 5.109], [10.519, 10.017, 14.804], [6.708, 7.78, 6.378], [4.973, 8.115, 11.673], [10.118, 2.024, 10.67], [10.297, 4.893, 9.606], [5.657, 6.748, 11.063], [1.864, 1.76, 14.114], [4.824, 8.987, 5.23], [7.979, 6.825, 6.796], [7.508, 2.538, 11.619], [3.938, 3.509, 9.659], [9.619, 5.884, 15.669], [10.348, 5.186, 8.031], [2.228, 0.526, 9.587], [8.52, 7.321, 9.714], [9.706, 1.882, 7.752], [9.022, 5.788, 10.105], [1.527, 9.42, 14.636], [9.801, 3.388, 9.86], [5.014, 4.557, 7.546], [6.324, 1.544, 11.286], [10.426, 5.354, 6.416], [1.465, 5.712, 5.964], [1.701, 4.64, 12.123], [2.074, 9.443, 9.244], [2.702, 5.34, 8.241], [1.004, 5.12, 10.682], [10.083, 3.88, 5.859], [10.038, 2.469, 12.167], [9.359, 0.531, 8.586], [7.016, 2.098, 5.736], [4.957, 0.007, 5.837], [5.346, 5.989, 5.288], [6.513, 0.741, 8.206], [1.21, 9.049, 7.869], [5.143, 7.518, 5.897], [9.977, 2.309, 6.205], [9.42, 8.42, 10.399], [1.001, 1.316, 10.266], [1.395, 1.83, 17.853], [9.336, 6.486, 5.92], [7.905, 10.429, 8.225], [3.421, 1.003, 10.541], [2.366, 6.455, 7.114], [0.948, 1.643, 5.87], [6.35, 0.012, 11.967], [6.105, 1.202, 9.694], [7.331, 5.355, 6.985], [6.541, 8.658, 13.692], [8.602, 1.874, 5.396], [2.559, 3.289, 11.828], [1.222, 7.476, 7.66], [6.362, 3.542, 5.336], [3.753, 7.246, 6.76], [2.174, 0.802, 6.55], [5.407, 9.331, 12.717], [5.979, 4.816, 6.266], [10.334, 9.829, 8.145], [5.356, 10.391, 7.435], [4.13, 4.898, 8.862], [1.809, 9.721, 6.522], [4.778, 6.038, 9.848], [3.701, 2.562, 10.949], [3.577, 0.885, 5.73], [9.122, 0.857, 10.16], [6.055, 5.669, 12.213], [5.134, 1.578, 16.0], [8.545, 7.534, 8.115], [8.471, 5.627, 21.673], [10.214, 1.667, 19.817], [3.219, 6.746, 21.969], [10.177, 9.538, 19.418], [6.676, 5.666, 15.798], [10.221, 1.494, 21.971], [4.932, 9.94, 17.999], [8.469, 8.153, 21.481], [10.135, 4.14, 19.506], [4.969, 4.162, 23.069], [4.961, 2.906, 21.486], [6.719, 8.118, 23.432], [3.219, 1.497, 21.971], [8.784, 3.403, 14.549], [6.721, 6.744, 21.964], [4.968, 9.411, 23.067], [3.222, 5.312, 23.499], [6.792, 9.495, 19.598], [2.633, 5.77, 12.783], [1.466, 8.152, 21.483], [8.479, 8.369, 19.356], [3.13, 0.483, 18.106], [5.121, 3.064, 19.392], [6.722, 5.31, 23.493], [1.467, 2.903, 21.488], [3.157, 9.624, 19.671], [6.816, 0.399, 18.053], [6.72, 1.495, 21.969], [10.22, 2.867, 23.441], [3.217, 8.119, 23.439], [6.719, 0.059, 23.496], [3.22, 0.061, 23.497], [4.969, 0.38, 21.677], [8.469, 2.902, 21.485], [6.782, 4.249, 19.686], [10.495, 2.264, 14.054], [8.459, 3.067, 19.34], [1.352, 3.051, 19.402], [4.951, 8.444, 19.388], [1.626, 7.244, 17.688], [5.127, 7.194, 17.73], [1.469, 9.408, 23.068], [8.47, 9.407, 23.066], [10.22, 0.057, 23.498], [6.402, 0.566, 16.012], [3.182, 5.796, 15.748], [6.638, 6.958, 19.858], [10.238, 0.506, 17.99], [10.234, 7.082, 19.824], [8.47, 0.378, 21.679], [3.3, 6.046, 17.702], [6.59, 5.7, 18.222], [10.219, 8.116, 23.435], [1.487, 8.433, 19.329], [3.281, 1.982, 19.713], [8.471, 4.161, 23.066], [6.664, 1.708, 19.771], [10.218, 5.31, 23.495], [0.574, 4.378, 13.299], [1.47, 4.159, 23.072], [5.127, 1.992, 17.647], [6.718, 2.87, 23.437], [8.377, 9.618, 17.572], [1.47, 0.376, 21.678], [1.472, 5.625, 21.679], [3.218, 2.87, 23.443], [10.221, 6.744, 21.966], [4.961, 8.155, 21.483], [8.494, 1.667, 17.907], [4.968, 5.629, 21.678], [7.03, 7.355, 10.376], [10.018, 0.282, 13.443], [2.833, 0.252, 14.405], [5.016, 2.382, 11.849], [9.307, 6.821, 12.906], [5.108, 2.846, 15.05], [10.346, 5.748, 17.901], [4.766, 4.657, 18.236], [8.643, 9.051, 12.37], [8.198, 7.024, 17.857], [8.235, 4.625, 15.773], [10.31, 0.73, 15.865], [4.564, 4.904, 14.21], [0.695, 6.756, 14.236], [8.4, 4.58, 12.355], [1.527, 9.847, 17.753], [3.273, 7.04, 19.746], [8.168, 4.324, 17.618], [4.132, 9.989, 13.4], [7.51, 8.036, 15.774], [3.684, 0.742, 16.012], [2.04, 4.597, 18.391]]}, "run_times": ["melt and quench of 2 cells with the learned potential PET-MAD, 64 runs (164 atoms): 2,234 to 7,259 s each on 4 vCPUs (AMD EPYC, Intel Xeon).", "r²SCAN relaxation, 128 runs (164 atoms): 120 to 1,363 s each on 16 vCPUs (AMD EPYC, Intel Xeon).", "HSE06 single point, 4 runs (164 atoms): 431 to 812 s each on 16 vCPUs (AMD EPYC, Intel Xeon)."]}